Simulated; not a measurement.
{"material": "amorphous Ta₅₂Y₃₇Si₁₁ oxide", "nominal_atomic_percent": {"O": 67.48, "Si": 3.58, "Ta": 16.91, "Y": 12.03}, "how_its_cells_were_made": "The learned potential PET-MAD-S 1.6 cooled 6 melts of about 100 atoms (starting temperature 3800 to 4500 K) at 84 to 98 K/ps, with its pressure corrected to DFT's, to 45% of their starting temperature, and then to 300 K in a few ps. VASP, in r²SCAN+rVV10 without spin, then relaxed each glass's atoms and volume at 0 K. Springs kept the hot anions from pairing. So fast a quench leaves more disorder than a real glass has, and the composition may really crystallise or unmix.", "cells": 6, "density": {"method": "The volume that VASP's r²SCAN+rVV10 gave after the learned potential's quench.", "known_error": "It was 4% from the measured density (root mean square) in 45 oxide glasses and dense films.", "g_per_cm3": 6.57}, "thermal_conductivity": {"method": "Calculated by the harmonic theory of Allen and Feldman, in r²SCAN+rVV10 without spin, by our plane-wave PAW DFT code. That relaxed each cell's atoms again at its volume, to 0.003 eV/Å, and found its force constants by perturbation theory, at 500 eV and Γ. They were interpolated to 4×4×4 wavevectors, with the long-ranged forces of the Born charges. A mode's diffusivity sums its couplings to the others by the heat flux, and we gave that sum's delta function a Gaussian's standard deviation of 1.1 to 1.2 meV, which is four spacings of the lower half of the modes. The modes have Bose–Einstein statistics, and the structure is frozen at every temperature. Anharmonicity, the long free paths of sound waves, any electrons' heat and a film's interfaces are left out.", "known_error": "It usually reads low, and it failed its check on films. For about 55 bulk oxide glasses at room temperature, it gave a median 0.8 of the measured value, and 0.65 to 1.1 for eight in ten. About a quarter of those were measured as diffusivities, which we multiplied by our own heat capacities. For 19 oxide and nitride films the median was 0.8 too, but that range was 0.5 to 1.6, and it predicted the changes between one laboratory's films no better than assuming none. In–Zn and In–Ga–Zn oxides read 0.45 to 0.75, and no oxide of Hf or Zr could be checked. Other temperatures are nearly unchecked, and the cold values can be much lower still, as Si₃N₄'s was at 100 K.", "numerical_tests": "In tests on three to fourteen oxide cells each, other k-points, a higher cutoff or HSE06 moved the value at 300 K by under 2%. Twice the atoms moved Al₂O₃'s by 2%, and SiO₂'s by −1 ± 8%. VASP's force constants, with our own sum, agreed within 3% in two cells.", "at_300_k_w_per_m_k": 0.734, "its_standard_error_over_the_cells": 0.008, "by_cell_at_300_k_w_per_m_k": {"1": 0.734, "2": 0.756, "3": 0.709, "4": 0.713, "5": 0.744, "6": 0.75}, "thermal_diffusivity_at_300_k_mm2_per_s": 0.323, "by_temperature_w_per_m_k": {"100 K": 0.384, "150 K": 0.518, "200 K": 0.614, "250 K": 0.684, "300 K": 0.734, "400 K": 0.8, "500 K": 0.837, "600 K": 0.86}}, "minimum_thermal_conductivity": {"method": "Cahill and Pohl's formula, for comparison, with the speeds of sound from Voigt's averages of VASP's r²SCAN+rVV10 elastic constants. For those a learned potential proposed how the ions follow a strain.", "known_error": "For about 75 oxides and nitrides, the value at 300 K was a median 1.0 times the measured one, and 0.7 to 1.6 for eight in ten. Such cells' Young's moduli average about a fifth under the measured ones, so the speeds are probably a tenth low.", "longitudinal_and_transverse_speeds_km_per_s": [4.7, 2.47], "at_300_k_w_per_m_k": 0.86, "at_high_temperature_w_per_m_k": 0.95}, "thermodynamics": {"method": "Our harmonic sums over the same r²SCAN+rVV10 modes of our DFT code, at constant volume.", "known_error": "They weren't checked against measurements. They leave out anharmonicity, expansion, the glass transition and the configurational entropy.", "heat_capacity_j_per_g_k": {"100 K": 0.148, "150 K": 0.219, "200 K": 0.274, "250 K": 0.315, "300 K": 0.346, "400 K": 0.387, "500 K": 0.412, "600 K": 0.427}, "vibrational_entropy_at_300_k_j_per_k_and_mole_of_atoms": 19.9, "zero_point_energy_mev_per_atom": 71.9}, "vibrations": {"method": "Our sums over the same harmonic r²SCAN+rVV10 modes and Allen–Feldman diffusivities of our DFT code, with the cells pooled. A participation ratio is 1 where all atoms share a mode's energy equally.", "known_error": "They weren't checked against measurements. In four cells of various glasses, VASP's wavenumbers agreed within about 5 cm⁻¹ (root mean square). So small a cell describes the lowest band poorly, and overstates a localised mode's participation ratio.", "columns": ["per cent of the modes", "their mean diffusivity in mm²/s", "per cent of the conductivity at 300 K", "their mean participation ratio at Γ", "per cent of the infrared intensity at Γ, by the Born charges of every cell"], "by_wavenumber_per_cm": {"0 to 100": [9.8, 0.544, 22.1, 0.24, 1.0], "100 to 200": [18.6, 0.369, 27.7, 0.33, 5.5], "200 to 300": [16.6, 0.289, 17.9, 0.39, 14.1], "300 to 400": [13.8, 0.267, 12.3, 0.34, 17.7], "400 to 500": [11.7, 0.236, 8.0, 0.27, 13.9], "500 to 600": [8.7, 0.218, 4.6, 0.21, 12.1], "600 to 700": [7.2, 0.258, 3.7, 0.2, 14.6], "700 to 800": [4.6, 0.317, 2.3, 0.18, 8.2], "800 to 900": [4.4, 0.166, 0.9, 0.12, 5.7], "900 to 1000": [3.2, 0.108, 0.3, 0.08, 4.7], "1000 to 1100": [1.3, 0.113, 0.1, 0.05, 2.5]}}, "dielectric_response": {"method": "Perturbation theory in r²SCAN+rVV10 by our DFT code, on a shifted 2×2×2 mesh, with the ions' part from the harmonic modes at Γ. One soft mode can dominate that part in a cell, so these are medians over every cell.", "known_error": "These weren't themselves checked against measurements. In 356 oxide cells both constants were a median 2% above those of a method in VASP, whose static constant erred by about 25% against measured oxides. That one was 1.6 to 1.8 times too high for five of nine films with much La or Zr, and only 0.4 to 0.6 of the four highest measured constants, those of Nb₂O₅, SrTa₂O₆, LaLuO₃ and a bismuth borate.", "electronic_dielectric_constant": 3.95, "static_dielectric_constant": 18.1, "mean_born_charges_e": {"O": -2.34, "Si": 3.69, "Ta": 5.66, "Y": 4.01}}, "run_times": ["r²SCAN+rVV10 relaxation, perturbation theory with a field and Allen–Feldman sums in our DFT code, 6 runs (98 to 102 atoms): 459 to 657 s each on 16 vCPUs (AMD EPYC)."]}